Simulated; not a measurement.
{"formula": "Ag3SI", "space_group": "R3", "property": "spin–orbit splittings at the band edges", "method": {"name": "r²SCAN with spin–orbit coupling", "program": "dft", "known_error": "In our tests on 11 semiconductors with no atom heavier than tellurium, r²SCAN's split-off energies were typically 5% under the measured ones (in Carrier and Wei, arXiv:cond-mat/0403409), while its gaps are usually too narrow, and its spin splittings have had only one test against measurement (Sakano et al., arXiv:1205.3005)."}, "notes": ["The bands, and so the gap, were made self-consistent with spin–orbit coupling, with no atom moved.", "Coordinates of k are in the reciprocal axes of the conventional cell.", "The remaining notes are on the crystal's structure and ground state.", "A real form can lie above another if it is made at high pressure or temperature. DFT can also misrank two forms, as r²SCAN puts rutile above anatase, and hcp Co above bcc.", "r²SCAN puts Cu's and Ag's filled d levels too high, so such a compound's gap is typically 0.6 to 1.1 eV too narrow, and can close.", "With spin–orbit coupling a gap in r²SCAN is usually too narrow, so it needn't be nearer the real one than the gap without."], "caution": "The crystal's structure or ground state is in some doubt; see the notes after the results.", "structure": {"cell": {"a": 6.919, "c": 8.551}, "sites": [["Ag", "9b", 0.0536, 0.4614, 0], ["S", "3a", 0, 0, 0.5562], ["I", "3a", 0, 0, 0.0146]], "relaxed_in": "r²SCAN", "starting_structure": "a measured one from the Crystallography Open Database"}, "values": {"r²SCAN_gap_without_the_coupling_eV": 0.97, "r²SCAN_gap_with_the_coupling_eV": 0.84, "valence_top_at": "near k = (0.74, −0.47, 0.03)", "conduction_bottom_at": "Γ", "valence_spin_splitting_meV": 220, "conduction_spin_splitting_meV": 0, "conduction_spin_splitting_coefficient_α_eV_Å": 0.08}, "measured": ["Measured on Ag3SI (β, Pm-3m): optical gap 1.11 eV (298 K, annealed, photoacoustic spectroscopy)."], "ground_state": {"method": "r²SCAN", "program": "dft", "energy_above_hull_meV_per_atom": 31, "magnetic_order": "none"}, "notes_on_the_results": {"notes": ["Without the coupling, neither edge is a threefold level that lies clear of the other bands, so no split-off energy is given.", "Spins at the valence edge: the band's two branches lie 215 meV apart. The edge is a valley away from the k-points at which time reversal makes them meet, so it has no linear coefficient. Of such points the band comes nearest to the edge at the zone-boundary point k = (0, 0.5, 1), 159 meV lower, near which its branches part by 2αk, with α of 1.09 eV Å roughly along [3 1 0], 0.28 roughly along [1 3 −1], and next to nothing at right angles to both.", "Spins at the conduction edge: the band's two branches lie within 1 meV of each other. Near Γ they part by 2αk, with a linear coefficient α of 0.08 eV Å across [0 0 1] and 0.05 along it. The spins mix Rashba's pattern with a radial one. Their component along any one axis makes up at most 40% of their squared length, with each direction of k weighted by its splitting squared. Rashba's pattern makes up 72% of the spins' squared length, with the same weights.", "The remaining notes are on the crystal's structure and ground state.", "Another structure of this formula, one from the Materials Project in space group P2_1, lies 10 meV per atom below the crystal."]}, "run_times": {"this_property": ["r²SCAN+SOC single point with band energies (5 atoms, 81 k-points, with a search for the band edges over many further k-points): 13 s on 16 vCPUs (AMD EPYC)."]}}